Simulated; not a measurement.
{"series": "Ions by the loss of NtBu from Mo(NtBu)(NMe2)ₙ, in the gas", "what_changes": "the number of NMe2 ligands, n", "about": "These values are gathered from the members' own records, and the series may have further members that aren't given here. A pair of members is compared in the methods that have both. The methods disagree on it if two put it in opposite orders, each by more than any stated margin, and it's otherwise too close to tell if one is within that margin. Signs are counted likewise. A percentage is null where the mean size is within the margin. Agreement between methods doesn't show that they're right.", "quantities": [{"quantity": "the threshold at 0 K of dissociative attachment, with the electron on what is lost, in eV", "methods_and_checks": ["A threshold is the least energy that an electron has to bring for the parts at rest, with no barrier or resonance calculated, and a negative one means that the step gives out energy. Single points in PySCF, in a triple-zeta basis with diffuse functions (quadruple zeta for CCSD(T)), on ωB97X-D3(BJ) structures, with a shared spin–orbit shift and, unless the value is vertical, zero-point energy. A member may never have been made. Each ion has the lowest form that any start reached. Other isomers weren't searched for, and may lie lower. Thresholds of attachment aren't checked against measurements."], "members": [{"member": "e⁻ + Mo(NtBu) → Mo + NtBu⁻", "note": "The methods disagree on the spin of Mo(NtBu): the quintet is lower in PBE0-D3(BJ) and r²SCAN-D4, by up to 0.35 eV. The relaxed Mo(NtBu) is taken as the triplet in every method. ωB97M-V is 0.37 eV from CCSD(T) for this value, so the main value is unsure. Its own record has more doubts.", "ωB97M-V": 3.05, "PBE0-D3(BJ)": 2.77, "r²SCAN-D4": 2.58, "B2GP-PLYP-D3(BJ)": 3.49, "CCSD(T)": 3.43}, {"member": "e⁻ + Mo(NtBu)(NMe2) → Mo(NMe2) + NtBu⁻", "ωB97M-V": 4.33, "PBE0-D3(BJ)": 4.36, "r²SCAN-D4": 4.33, "B2GP-PLYP-D3(BJ)": 4.83}, {"member": "e⁻ + Mo(NtBu)(NMe2)2 → Mo(NMe2)2 + NtBu⁻", "note": "The methods disagree on the spin of Mo(NtBu)(NMe2)2: the triplet is lower in PBE0-D3(BJ), by up to 0.02 eV. The relaxed Mo(NtBu)(NMe2)2 is taken as the singlet in every method. The double hybrid lies 0.62 eV outside the other functionals' range for this value. Either side may be wrong, as where one determinant describes a species badly.", "ωB97M-V": 4.33, "PBE0-D3(BJ)": 4.14, "r²SCAN-D4": 4.15, "B2GP-PLYP-D3(BJ)": 4.95}], "agreement": {"margin": 0.05, "all methods": {"on_each_member's_sign": {"agree": 3, "disagree": 0}, "on_each_pair's_order": {"agree": 2, "disagree": 1}}, "PBE0-D3(BJ) against ωB97M-V": {"on_each_member's_sign": {"agree": 3, "disagree": 0}, "on_each_pair's_order": {"agree": 2, "disagree": 0, "too_close_to_tell": 1}, "mean_difference": -0.147, "mean_absolute_difference_as_percent_of_the_mean_size": 4.3, "mean_absolute_difference_in_changes_between_members_as_percent_of_their_mean_size": 24.2}, "r²SCAN-D4 against ωB97M-V": {"on_each_member's_sign": {"agree": 3, "disagree": 0}, "on_each_pair's_order": {"agree": 2, "disagree": 0, "too_close_to_tell": 1}, "mean_difference": -0.217, "mean_absolute_difference_as_percent_of_the_mean_size": 5.6, "mean_absolute_difference_in_changes_between_members_as_percent_of_their_mean_size": 36.7}, "B2GP-PLYP-D3(BJ) against ωB97M-V": {"on_each_member's_sign": {"agree": 3, "disagree": 0}, "on_each_pair's_order": {"agree": 2, "disagree": 0, "too_close_to_tell": 1}, "mean_difference": 0.52, "mean_absolute_difference_as_percent_of_the_mean_size": 13.3, "mean_absolute_difference_in_changes_between_members_as_percent_of_their_mean_size": 14.1}}}, {"quantity": "the threshold at 0 K of dissociative ionisation, in eV", "methods_and_checks": ["A threshold is the least energy that an electron has to bring for the parts at rest, with no barrier or resonance calculated, and a negative one means that the step gives out energy. Single points in PySCF, in a triple-zeta basis with diffuse functions (quadruple zeta for CCSD(T)), on ωB97X-D3(BJ) structures, with a shared spin–orbit shift and, unless the value is vertical, zero-point energy. A member may never have been made. Each ion has the lowest form that any start reached. Other isomers weren't searched for, and may lie lower. The check that follows covers only the members that are marked as within it. On 16 measured thresholds of dissociative ionisation (of halomethanes, three hydrides and three carbonyls), ωB97M-V is off by a mean of 0.25 eV (2.1%), which passes the limit of 3% that was set beforehand, as do its trends."], "members": [{"member": "e⁻ + Mo(NtBu) → Mo⁺ + NtBu + 2 e⁻", "note": "The methods disagree on the spin of Mo(NtBu): the quintet is lower in PBE0-D3(BJ) and r²SCAN-D4, by up to 0.35 eV. The relaxed Mo(NtBu) is taken as the triplet in every method. ωB97M-V is 0.59 eV from CCSD(T) for this value, so the main value is unsure. Its own record has more doubts.", "ωB97M-V": 10.25, "PBE0-D3(BJ)": 10.16, "r²SCAN-D4": 10.34, "B2GP-PLYP-D3(BJ)": 10.7, "CCSD(T)": 10.84}, {"member": "e⁻ + Mo(NtBu)(NMe2) → Mo(NMe2)⁺ + NtBu + 2 e⁻", "ωB97M-V": 10.74, "PBE0-D3(BJ)": 10.65, "r²SCAN-D4": 10.68, "B2GP-PLYP-D3(BJ)": 11.21}, {"member": "e⁻ + Mo(NtBu)(NMe2)2 → Mo(NMe2)2⁺ + NtBu + 2 e⁻", "note": "The methods disagree on the spin of Mo(NtBu)(NMe2)2: the triplet is lower in PBE0-D3(BJ), by up to 0.02 eV. The relaxed Mo(NtBu)(NMe2)2 is taken as the singlet in every method.", "ωB97M-V": 10.45, "PBE0-D3(BJ)": 10.12, "r²SCAN-D4": 10.13, "B2GP-PLYP-D3(BJ)": 10.87}], "agreement": {"margin": 0.05, "all methods": {"on_each_member's_sign": {"agree": 3, "disagree": 0}, "on_each_pair's_order": {"agree": 2, "disagree": 1}}, "PBE0-D3(BJ) against ωB97M-V": {"on_each_member's_sign": {"agree": 3, "disagree": 0}, "on_each_pair's_order": {"agree": 2, "disagree": 0, "too_close_to_tell": 1}, "mean_difference": -0.17, "mean_absolute_difference_as_percent_of_the_mean_size": 1.6, "mean_absolute_difference_in_changes_between_members_as_percent_of_their_mean_size": 49.0}, "r²SCAN-D4 against ωB97M-V": {"on_each_member's_sign": {"agree": 3, "disagree": 0}, "on_each_pair's_order": {"agree": 2, "disagree": 1}, "mean_difference": -0.0967, "mean_absolute_difference_as_percent_of_the_mean_size": 1.5, "mean_absolute_difference_in_changes_between_members_as_percent_of_their_mean_size": 83.7}, "B2GP-PLYP-D3(BJ) against ωB97M-V": {"on_each_member's_sign": {"agree": 3, "disagree": 0}, "on_each_pair's_order": {"agree": 3, "disagree": 0}, "mean_difference": 0.447, "mean_absolute_difference_as_percent_of_the_mean_size": 4.3, "mean_absolute_difference_in_changes_between_members_as_percent_of_their_mean_size": 10.2}}}, {"quantity": "the threshold at 0 K of dissociative attachment, with the electron on what remains, in eV", "methods_and_checks": ["A threshold is the least energy that an electron has to bring for the parts at rest, with no barrier or resonance calculated, and a negative one means that the step gives out energy. Single points in PySCF, in a triple-zeta basis with diffuse functions (quadruple zeta for CCSD(T)), on ωB97X-D3(BJ) structures, with a shared spin–orbit shift and, unless the value is vertical, zero-point energy. A member may never have been made. Each ion has the lowest form that any start reached. Other isomers weren't searched for, and may lie lower. Thresholds of attachment aren't checked against measurements."], "members": [{"member": "e⁻ + Mo(NtBu) → Mo⁻ + NtBu", "note": "The methods disagree on the spin of Mo(NtBu): the quintet is lower in PBE0-D3(BJ) and r²SCAN-D4, by up to 0.35 eV. The relaxed Mo(NtBu) is taken as the triplet in every method. CCSD(T) is unsure, since its triples move it by 0.70 eV for this value. Its own record has more doubts.", "ωB97M-V": 2.72, "PBE0-D3(BJ)": 2.62, "r²SCAN-D4": 2.54, "B2GP-PLYP-D3(BJ)": 3.16, "CCSD(T)": 3.05}, {"member": "e⁻ + Mo(NtBu)(NMe2) → Mo(NMe2)⁻ + NtBu", "note": "In the reference determinant of B2GP-PLYP-D3(BJ), Mo(NMe2)⁻ is a mixture of spins (⟨S²⟩ is 6.49, against 6.00 for a pure quintet), which makes B2GP-PLYP-D3(BJ) less sure.", "ωB97M-V": 3.94, "PBE0-D3(BJ)": 4.15, "r²SCAN-D4": 4.22, "B2GP-PLYP-D3(BJ)": 4.56}, {"member": "e⁻ + Mo(NtBu)(NMe2)2 → Mo(NMe2)2⁻ + NtBu", "note": "The methods disagree on the spin of Mo(NtBu)(NMe2)2: the triplet is lower in PBE0-D3(BJ), by up to 0.02 eV. The relaxed Mo(NtBu)(NMe2)2 is taken as the singlet in every method. In the reference determinant of B2GP-PLYP-D3(BJ), Mo(NMe2)2⁻ is a mixture of spins (⟨S²⟩ is 4.14, against 3.75 for a pure quartet), which makes B2GP-PLYP-D3(BJ) less sure.", "ωB97M-V": 4.01, "PBE0-D3(BJ)": 4.03, "r²SCAN-D4": 4.18, "B2GP-PLYP-D3(BJ)": 4.78}], "agreement": {"margin": 0.05, "all methods": {"on_each_member's_sign": {"agree": 3, "disagree": 0}, "on_each_pair's_order": {"agree": 2, "disagree": 1}}, "PBE0-D3(BJ) against ωB97M-V": {"on_each_member's_sign": {"agree": 3, "disagree": 0}, "on_each_pair's_order": {"agree": 2, "disagree": 1}, "mean_difference": 0.0433, "mean_absolute_difference_as_percent_of_the_mean_size": 3.1, "mean_absolute_difference_in_changes_between_members_as_percent_of_their_mean_size": 24.0}, "r²SCAN-D4 against ωB97M-V": {"on_each_member's_sign": {"agree": 3, "disagree": 0}, "on_each_pair's_order": {"agree": 2, "disagree": 0, "too_close_to_tell": 1}, "mean_difference": 0.09, "mean_absolute_difference_as_percent_of_the_mean_size": 5.9, "mean_absolute_difference_in_changes_between_members_as_percent_of_their_mean_size": 35.7}, "B2GP-PLYP-D3(BJ) against ωB97M-V": {"on_each_member's_sign": {"agree": 3, "disagree": 0}, "on_each_pair's_order": {"agree": 3, "disagree": 0}, "mean_difference": 0.61, "mean_absolute_difference_as_percent_of_the_mean_size": 17.2, "mean_absolute_difference_in_changes_between_members_as_percent_of_their_mean_size": 25.6}}}]}